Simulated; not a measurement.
{"formula": "LaBO3", "space_group": "Pnma", "property": "relaxed structure and formation energy", "method": {"name": "r²SCAN", "program": "dft", "known_error": "On oxides and halides in our tests, it missed measured formation enthalpies by 0.07 eV per atom and volumes by 1% on average. Its competing phases and elements may have used any of our builds. Put on one zero, their energies agreed within 0.13 meV per atom in nine of ten, but about one magnetic run in fifty ended in another state."}, "notes": ["A learned potential took the relaxation's first steps, and DFT finished it. No distortion of lower symmetry was looked for, except any that an order of spins or orbitals brings, so the crystal may be unstable against one.", "The hull is built from a list of measured and predicted phases of these elements, in the same method. Most of those were relaxed by a learned potential and then loosely by DFT, which in a few left the potential's cell as it was.", "A label such as O1 counts that element's sites, in the structure's order.", "The formation energy is relative to double hcp La, α-rhombohedral B and O₂ molecules.", "The gap in r²SCAN is typically 20 to 30% too narrow, by our tests."], "values": {"formation_energy_eV_per_atom": -3.343, "energy_above_hull_meV_per_atom": 0, "cohesive_energy_eV_per_atom": 7.07, "band_gap_eV": 5.25, "gap_is_direct": false, "least_direct_gap_eV": 5.28, "density_g_per_cm3": 5.3, "volume_Å3_per_atom": 12.4, "magnetic_order": "none", "dimensions_of_bonding": 3, "is_polar": false, "nearest_neighbours_Å": {"B–O": 1.37, "La–O": 2.45}, "neighbours": {"La": "9 O at 2.45 to 2.73 Å", "B": "3 O at 1.37 Å", "O1": "1 B at 1.37 Å and 3 La (1 at 2.45 and 2 at 2.73 Å)", "O2": "1 B at 1.37 Å and 3 La (1 at 2.49, 1 at 2.60 and 1 at 2.63 Å)"}, "shortest_distances_of_other_pairs_Å": {"La–B": 3.0}, "lowest_mixture_of_other_formulas": [{"formula": "La4B6O15", "space_group": "C2/c", "share_of_atoms": 0.726, "formation_energy_eV_per_atom": -3.177, "structure_is_from": "the Materials Project"}, {"formula": "La26O27(BO3)8", "space_group": "P1", "share_of_atoms": 0.274, "formation_energy_eV_per_atom": -3.533, "structure_is_from": "the Materials Project"}], "energy_above_that_mixture_meV_per_atom": -69}, "measured": ["Measured at 296 K: a = 5.874 Å, b = 5.109 Å and c = 8.258 Å (Nakatsuka et al., Acta Crystallographica E, 2006; COD 2208746). The relaxed volume is 0.1% larger. In the measured cell, the relaxed fractional coordinates put every atom within 0.02 Å of its measured place.", "Measured on LaBO3 (high-temperature monoclinic, P21/m): density 5.12 g/cm³ (X-ray density).", "Measured on LaBO3 (high-temperature monoclinic, P21/m): density 5.06 g/cm³ (directly measured density).", "Measured: volume 12.39 Å³/atom (296 K, diffraction).", "Measured: volume 12.52 Å³/atom (diffraction)."], "structure": {"cell": {"a": 5.864, "b": 5.116, "c": 8.266}, "sites": [["La", "4c", 0.2436, 0.25, 0.0845], ["B", "4c", 0.0825, 0.25, 0.7395], ["O", "4c", 0.0958, 0.25, 0.5742], ["O", "8d", 0.0869, 0.0183, 0.8236]], "relaxed_in": "r²SCAN", "before_relaxation": {"source": "a measured one from the Crystallography Open Database", "space_group": "Pnma", "cell": {"a": 5.874, "b": 5.109, "c": 8.258}, "sites": [["La", "4c", 0.2432, 0.25, 0.0845], ["B", "4c", 0.0822, 0.25, 0.7389], ["O", "4c", 0.097, 0.25, 0.5729], ["O", "8d", 0.0863, 0.0182, 0.8231]]}}, "notes_on_the_results": {"notes": ["Through its 9 O, La shares edges with 6 La and 3 B, and corners with 6 La and 3 B. Through its 3 O, B shares edges with 3 La, and corners with 3 La.", "Another structure of this formula, a measured one (COD 8103459) in space group P2_1/m, lies 16 meV per atom above the crystal.", "The relaxed crystal is itself among the listed phases, one from the Materials Project, and the Materials Project or the COD lists a sample in its space group.", "No moments survive from a start with parallel spins.", "The band gap is indirect, from a point near k = (0.4, 0, 0) to Γ. The least direct gap lies at Γ. Here k is in the reciprocal axes of the conventional cell."]}, "run_times": {"relaxation_and_ground_state": ["r²SCAN single point, 2 runs (20 atoms): 9 s (180 k-points) and 18 s (36 k-points, spin-polarised) on 4 vCPUs.", "r²SCAN relaxation (20 atoms, 36 k-points, 5 steps): 22 s on 4 vCPUs (Intel Xeon Platinum 8259CL).", "r²SCAN single point with band energies (20 atoms, 36 k-points, bands at 69 k-points): 9 s on 16 vCPUs (AMD EPYC).", "r²SCAN single point with band energies, 2 runs (20 atoms, 36 k-points): 8 s (bands at 6 k-points) and 11 s (bands at 21 k-points) on 4 vCPUs (AMD EPYC).", "Together these used 6.9 vCPU-minutes."]}}